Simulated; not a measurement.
{"formula": "Li(H2SeO3)(HSeO3)", "space_group": "Pc", "property": "relaxed structure and ground state", "method": {"name": "SCAN", "program": "VASP 6.6.1", "in_general": "The crystal is relaxed with density functional theory in VASP, a plane-wave PAW code, using SCAN, a meta-GGA functional, with spin. DFT starts from a learned potential's guess (PET-MAD or PET-OMat) where that lies near the starting structure, and from the starting structure too where the guess goes far. A few collinear magnetic orders are tried wherever a moment survives, and the relaxation keeps the starting symmetry unless such an order lowers it. All this is at 0 K, for perfectly ordered crystals, without zero-point energy, spin–orbit coupling, a Hubbard U or long-range dispersion forces. VASP gives the energies, forces and stresses, and our own optimiser moves the atoms and the cell, with the stress corrected for the finite cutoff."}, "structure": {"cell": {"a": 5.433, "b": 7.886, "c": 7.09, "beta": 122.7}, "sites": [["Li", "2a", 0, 0.24, 0], ["H", "2a", 0.0084, 0.3924, 0.6077], ["H", "2a", 0.5015, 0.2282, 0.5587], ["H", "2a", 0.9045, 0.1478, 0.3325], ["Se", "2a", 0.3324, 0.1004, 0.7762], ["Se", "2a", 0.6134, 0.3944, 0.2274], ["O", "2a", 0.0761, 0.0243, 0.5222], ["O", "2a", 0.1741, 0.2743, 0.8057], ["O", "2a", 0.4144, 0.2903, 0.3019], ["O", "2a", 0.5825, 0.2041, 0.7198], ["O", "2a", 0.8085, 0.2284, 0.1964], ["O", "2a", 0.9012, 0.4814, 0.4818]], "relaxed_in": "SCAN", "starting_structure": "a measured one, of the deuterated compound, from the Crystallography Open Database", "before_relaxation": {"space_group": "Pc", "cell": {"a": 5.447, "b": 7.903, "c": 7.148, "beta": 122.41}, "sites": [["Li", "2a", 0, 0.2433, 0], ["H", "2a", 0.0133, 0.3876, 0.6077], ["H", "2a", 0.4988, 0.2275, 0.5542], ["H", "2a", 0.9005, 0.1484, 0.3247], ["Se", "2a", 0.3295, 0.1008, 0.7674], ["Se", "2a", 0.6189, 0.3946, 0.2291], ["O", "2a", 0.0779, 0.0248, 0.519], ["O", "2a", 0.1717, 0.2737, 0.7975], ["O", "2a", 0.4168, 0.2912, 0.299], ["O", "2a", 0.5755, 0.2012, 0.7121], ["O", "2a", 0.8042, 0.2299, 0.1921], ["O", "2a", 0.9005, 0.4781, 0.4757]]}}, "values": {"volume_Å3_per_atom": 10.65, "density_g_per_cm3": 3.43, "formation_energy_eV_per_atom": -1.139, "band_gap_eV": 4.72, "least_direct_gap_eV": 4.81, "magnetic_order": "none"}, "measured": ["Measured at an unlisted temperature: a = 5.447 Å, b = 7.903 Å, c = 7.148 Å and β = 122.41° (Liminga and Tellgren, Acta Crystallographica B 38, 1551, 1982; COD 2107041). That crystal had deuterium in place of hydrogen. The relaxed volume is 1.6% smaller. In the measured cell, the relaxed fractional coordinates put every atom within 0.05 Å of its measured place."], "notes_on_the_results": {"notes": ["Relaxed Li(H₂SeO₃)(HSeO₃): space group Pc, 24 atoms in the primitive cell, 10.65 Å³ per atom, 3.43 g/cm³", "Neighbours: Li has 6 O at 2.07 to 2.25 Å [LiO₆ octahedron, angles 84 to 93°]. H1, H2 and H3 have 1 O at 1.00 to 1.03 Å, and face 1 O at 1.51 to 1.69 Å (O–H···O 170 to 175°). Se1 and Se2 have 3 O at 1.66 to 1.81 Å [SeO₃ trigonal pyramid]. O1 and O2 have 1 H at 1.51 Å on another atom, 1 Se at 1.68 to 1.69 Å and 1 Li at 2.07 to 2.11 Å. O3 has 1 Se at 1.66 Å and 1 Li at 2.15 Å. O4, O5 and O6 have 1 H at 1.00 to 1.03 Å, 1 Se at 1.77 to 1.81 Å and 1 Li at 2.07 to 2.25 Å.", "Formation energy: −1.139 eV per atom, from bcc Li (space group Im-3m), H₂ molecules, trigonal Se (space group P3_121) and O₂ molecules.", "Magnetism: no moments survive from a start with parallel spins.", "Band gap (SCAN): 4.72 eV, indirect, from the zone-boundary point k = (0.5, 0, 0) to the zone-boundary point k = (0.5, 0.5, 0). The least direct gap is 4.81 eV, at the zone-boundary point k = (0.5, 0, 0). Here k is in the reciprocal axes of the conventional cell."]}, "run_times": {"this_calculation": ["The learned potential PET-MAD, first guess at the structure, which DFT may not use (24 atoms): 11 s on 4 vCPUs (Intel Xeon).", "VASP, SCAN single point (24 atoms, 20 k-points, spin-polarised, light settings): 5.7 min on 4 vCPUs (AMD EPYC).", "VASP, SCAN single point (24 atoms, 80 k-points): 4.4 min on 16 vCPUs (Intel Xeon).", "The learned potential PET-OMat, finite-difference Hessian to precondition DFT's relaxation (24 atoms): 12 s on 4 vCPUs (Intel Xeon).", "VASP, SCAN relaxation (24 atoms, 20 k-points, 5 steps): 11 min on 16 vCPUs (Intel Xeon).", "VASP, SCAN single point with band energies (24 atoms, 40 k-points, bands at 197 k-points): 19 min on 16 vCPUs (Intel Xeon).", "Together these used 9.5 vCPU-hours."]}}